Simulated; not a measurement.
{"formula": "MnSi(BO3)2", "space_group": "R-3", "property": "magnetic ground state among collinear orders", "method": {"name": "r²SCAN+U (U = 1.7 eV on Mn)", "program": "dft", "known_error": "On oxides and halides with a U in our tests, it told rightly whether a magnet has a net moment or is an antiferromagnet in 158 of 184, missed measured ordered moments by 0.3 μB on average, and gave an order to 10 of 11 that really have none. Its competing phases and elements may have used one too. Put on one zero, their energies agreed within 0.13 meV per atom in nine of ten, but about one magnetic run in fifty ended in another state."}, "notes": ["The moments are spins alone, and a site's is that within a sphere whose radius is about 0.4 of its atom's shortest bond.", "In our tests on oxides of divalent Mn or Ni, the gap in r²SCAN with a U was mostly too narrow, by up to 1.8 eV.", "The nearest spins form triangles, whose three spins can't all be opposed. So a non-collinear order, which this search leaves out, may be lower."], "caution": "Some of these results are doubtful; see the notes after them.", "values": {"magnetic_order": "antiferromagnetic", "kind_of_order_is_decided_in_this_method": true, "net_moment_μB_per_formula_unit": 0.0, "site_moments_μB": {"Mn": [4.35, -4.35]}, "list_of_orders": [{"order": "the ground state's order (spins opposed in 2/3 of the Mn–Mn pairs at 4.55 Å and 1/3 at 5.51 Å)", "energy_meV_per_magnetic_atom": -0.8}, {"order": "spins opposed in 2/3 of the Mn–Mn pairs at 4.55 Å and 2/3 at 5.51 Å", "energy_meV_per_magnetic_atom": -0.6}, {"order": "spins opposed in none of the Mn–Mn pairs at 4.55 Å and all at 5.51 Å", "energy_meV_per_magnetic_atom": -0.3}, {"order": "parallel spins", "energy_meV_per_magnetic_atom": 0}]}, "structure": {"cell": {"a": 4.546, "c": 14.534}, "sites": [["Mn", "3a", 0, 0, 0], ["Si", "3b", 0, 0, 0.5], ["B", "6c", 0, 0, 0.2357], ["O", "18f", 0.0106, 0.3901, 0.9053]], "relaxed_in": "r²SCAN+U (U = 1.7 eV on Mn)", "starting_structure": "a calculated one from the Open Quantum Materials Database"}, "ground_state": {"method": "r²SCAN+U", "program": "dft", "energy_above_hull_meV_per_atom": 59}, "notes_on_the_results": {"notes": ["By their coarse meshes of k-points, the list's energies can be several meV off.", "The lowest orders that were compared lie within 1 meV per magnetic atom of each other, so in this method the crystal would order only below about 10 K, if at all, unless other pairs of spins couple more strongly.", "Spins are opposed in 2/3 of the Mn–Mn pairs at 4.55 Å and in 1/3 at 5.51 Å. The spins form alternating (101) layers, 3.8 Å apart.", "This is the lowest state found from four collinear starts. The list's distances and energies, per Mn, are from rougher runs with fewer k-points, on the structure relaxed from parallel spins. With the full k-points, and relaxed only where that promised a gain, this state lies 0.8 meV per Mn below parallel spins. Relaxing this order promised next to no gain, so its structure is the one to which the parallel start relaxed."]}}